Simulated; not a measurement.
{"formula": "MgPdPtAu", "space_group": "Pmmm", "property": "orbital make-up of the electronic states", "method": {"name": "r²SCAN, with Löwdin's projections of the states", "program": "our DFT code", "known_error": "In our tests on 61 crystals, our DFT code and VASP agreed within 0.05 eV on a centre and 1 point on a share nine times in ten, but another choice of orbitals often changes a share by 10 to 60% of itself, and typically moves a centre by 0.1 eV, or by 0.3 for an early metal's d and 0.7 for a metal's p."}, "notes": ["Our DFT code projects the states on free atoms' orbitals, made orthogonal by Löwdin's method, and our own script averages over energy, so counts and shares are approximate.", "A shell's centre is the mean energy of the middle 80% of its filled states, over all its element's atoms, and its marks are the means around their 10% and 90% points. Its count includes its share of the bonds, so a formally empty shell has one too.", "Energies are from the Fermi level, and states are counted down to −12 eV. A shell may have gaps between its marks, so its centre is a mean and needn't be a level. Weight in a distant band can pull a mark far out, and the centre too.", "Densities of states are of both spins, and are converged to about 5%, except beside narrow peaks and in dips. Those at the Fermi level are averaged over about 0.1 eV, so beside a steep edge they take in its tail.", "The rest of the states lies in shells that aren't named, such as most elements' outer s, or in no orbital, as between the atoms. Most metals' empty p shells aren't projected on, so their neighbours' counts and shares take in part of that weight.", "These states are calculated without spin–orbit coupling, which would split Au 5d and Pt 5d."], "values": {"filled_shells": {"Pd 4d": {"electrons_per_atom": 9.5, "centre_eV": -2.46, "lower_mark_eV": -4.9, "upper_mark_eV": -0.8}, "Pt 5d": {"electrons_per_atom": 9.3, "centre_eV": -2.6, "lower_mark_eV": -5.1, "upper_mark_eV": -0.8}, "Au 5d": {"electrons_per_atom": 9.7, "centre_eV": -4.45, "lower_mark_eV": -5.7, "upper_mark_eV": -1.8}}, "states_at_the_fermi_level_per_eV_per_atom": 0.51, "mean_states_per_eV_per_atom_in_ranges_from_the_fermi_level": {"−1.5 to 0 eV": 1.02, "−0.3 to 0 eV": 0.72, "0 to 0.3 eV": 0.38, "0 to 1.5 eV": 0.21}, "shares_at_the_fermi_level_percent": {"Pt 5d": 32, "Pd 4d": 21, "Au 5d": 9, "the rest": 38}, "states_at_the_fermi_level_per_eV_per_atom_of_its_element": {"Pd 4d": 0.43, "Pt 5d": 0.64, "Au 5d": 0.19}}, "structure": {"cell": {"a": 3.912, "b": 4.006, "c": 4.028}, "sites": [["Mg", "1a", 0, 0, 0], ["Pd", "1f", 0.5, 0.5, 0], ["Pt", "1d", 0.5, 0, 0.5], ["Au", "1g", 0, 0.5, 0.5]], "relaxed_in": "r²SCAN", "starting_structure": "a calculated one from the Alexandria database"}, "ground_state": {"method": "r²SCAN", "program": "our DFT code", "energy_above_hull_meV_per_atom": 29, "magnetic_order": "none"}, "notes_on_the_results": {"notes": ["Within 1.5 eV of the Fermi level the density of states, per eV and atom and averaged over about 0.1 eV, is highest (1.75) at the lower end of that range. Within 1.5 eV of the Fermi level it is lowest (0.13) at +0.85 eV."]}, "run_times": {"this_property": ["Our DFT code, r²SCAN single point with density of states (4 atoms, 9×9×9 k-mesh, 4,352-point k-mesh for the density of states): 37 s on 4 vCPUs (AMD EPYC)."]}}